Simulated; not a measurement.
{"formula": "ScHCl", "space_group": "R-3m", "property": "Bader charges", "method": {"name": "r²SCAN+rVV10, with Bader's analysis of the density", "program": "our DFT code", "known_error": "In our tests on over 100 crystals, our DFT code's and VASP's mean charges of an element differed by 0.01 e in the median, and by about 0.3 e at most, in perchlorates, where our DFT code's match a calculation with all the electrons."}, "notes": ["A Bader charge is not an oxidation state: in a salt it's usually smaller, and in an alloy it also counts how the atoms share the space.", "Our own script averages the atoms' charges, and gives any maximum of the density on a bond between two like atoms of a non-metal or metalloid to those atoms.", "Electrons between the atoms, as in an electride, count as an atom's unless the density has a maximum there."], "structure": {"cell": {"a": 3.474, "c": 26.338}, "sites": [["Sc", "6c", 0, 0, 0.119], ["H", "6c", 0, 0, 0.195], ["Cl", "6c", 0, 0, 0.3912]], "relaxed_in": "r²SCAN+rVV10", "starting_structure": "a calculated one from the Materials Project"}, "values": {"mean_charges_e": {"Sc": 1.64, "H": -0.89, "Cl": -0.74}, "mean_basin_volumes_Å3": {"Sc": 10.9, "H": 8.5, "Cl": 26.5}}, "ground_state": {"method": "r²SCAN+rVV10", "program": "our DFT code", "energy_above_hull_meV_per_atom": 0, "magnetic_order": "none"}, "run_times": {"this_property": ["Our DFT code, r²SCAN+rVV10 single point with Bader charges (6 atoms, 1,058 k-points): 12 s on 4 vCPUs (AMD EPYC)."]}}